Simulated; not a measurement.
{"formula": "Mg8NiZn2", "space_group": "C2/m", "property": "optical response and colour of a metal", "method": {"name": "r²SCAN", "program": "dft", "known_error": "In our tests on 21 metals, its reflectance near 633 nm missed the measured one by 4 percentage points in the median, but by 19 to 28 in copper, TiN and AuAl₂, and in an earlier test by 38 in VN."}, "notes": ["The spectrum is that of independent particles, without local fields or spin–orbit coupling. The free electrons' damping isn't calculated, but taken as 0.1 eV. The transitions between bands are smeared by 0.1 eV, and their lifetimes, which would smooth peaks and dips, are left out.", "A reflectance is a flat surface's at normal incidence, and the colour is that of its mirror reflection in daylight. They and ε are means over polarisations. The film is free-standing and has that mean ε, and the sunlight is AM1.5G. The sphere is far smaller than the wavelength, and a value for a range is a mean over photon energy.", "The lowest plasmon is taken as the first energy at which ε₁ rises through zero with an ε₂ under 2, or under 5 if that zero is sharp. The strongest peak of energy loss can lie far higher. Over 8 eV ε₁ often grazes zero, so the plasmon can be many eV wide, and another zero could have counted. Its energy hasn't been tested against measurement."], "values": {"unscreened_plasma_energy_of_free_electrons_eV": 6.09, "least_unscreened_plasma_energy_over_polarisations_eV": 5.64, "polarisation_of_plasmon_and_onset": "in the direction in which the crystal conducts best", "lowest_plasmon_eV": 11.6, "interband_onset_eV": null, "reflectance_percent": {"450 nm": 79, "550 nm": 79, "633 nm": 78, "650 nm": 78}, "permittivity_at_633_nm": {"ε1": -25, "ε2": 24}, "interband_ε2": {"0.5 eV": 94, "0.75 eV": 39, "1 eV": 29, "1.25 eV": 42, "1.5 eV": 46, "2 eV": 23, "3 eV": 7.1, "5 eV": 1.5}, "plasmonic_quality_−ε1/ε2_at_633_nm": 1.0, "colour_CIELAB": {"L*": 91, "a*": 0, "b*": 0, "C*": 1}, "sunlight_absorbed_by_an_opaque_piece_percent": 22, "daylight_through_a_10_nm_film_percent": 17, "width_of_hyperbolic_range_eV": 0.0, "absorption_of_a_small_sphere_in_water_um2_per_um3": {"400 to 700 nm": 8.8, "700 to 1350 nm": 2.9}, "mean_interband_ε2_from_800_to_2500_nm": 44}, "structure": {"cell": {"a": 15.233, "b": 4.597, "c": 6.493, "beta": 112.84}, "sites": [["Mg", "4i", 0.102, 0, 0.4258], ["Mg", "4i", 0.1574, 0, 0.9292], ["Mg", "4i", 0.3124, 0, 0.7441], ["Mg", "4i", 0.4813, 0, 0.2149], ["Ni", "2a", 0, 0, 0], ["Zn", "4i", 0.3192, 0, 0.3214]], "relaxed_in": "r²SCAN", "starting_structure": "a calculated one from the Alexandria database"}, "ground_state": {"method": "r²SCAN", "program": "dft", "energy_above_hull_meV_per_atom": 66, "magnetic_order": "none"}, "notes_on_the_results": {"notes": ["The free electrons' plasma energy is 6.09 eV (6.4 along b, 6.2 at 6° from c and 5.6 nearly perpendicular to the bc plane). The plasmon is given for light polarised in the direction in which the crystal conducts best. That polarisation's ε₁ first rises through zero at 1.24 eV, but with an ε₂ of 35 that is too damped to count as a plasmon. The lowest zero that is sharp, or has little loss, is the plasmon at 11.60 eV.", "Up to 8 eV, the mean ε₂ of the transitions between bands has a local peak of 47 at 1.4 eV. For light polarised in the direction in which the crystal conducts best, the ε₂ of the transitions between bands is already over 1 at 0.3 eV, the lowest energy that is looked at, so no onset is given. A clear window, in which it stays under 1 just above the plasmon, is looked for only where the plasmon lies under 5 eV.", "At 633 nm, depending on the polarisation, the reflectance runs from 77 to 80%, a contrast of 3 points.", "The absorption of a small sphere of it in water has no strong, clear peak between 0.5 and 5 eV, but rises to 222 μm² per μm³ by 5 eV. The sphere's plasmon needs ε₁ near −3.5 and a small ε₂.", "From 1.25 eV to 1.33 eV, ε₁ is negative for one polarisation and positive for another. But to count as hyperbolic it has to be larger in size than ε₂ in both, and no such range is 0.05 eV wide. Within that stretch it comes nearest at 1.28 eV, where ε is −23 + 56i along a and 0.95 + 39i along b."]}, "run_times": {"this_property": ["r²SCAN single point with independent-particle optics (11 atoms, 320 k-points, 80-point k-mesh for the optics, 129 bands, k·p interpolation between the k-points): 32 s on 16 vCPUs (AMD EPYC)."]}}